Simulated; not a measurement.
{"material": "amorphous Ta₈₇La₇Hf₆ oxide", "family": "optical oxide films and glasses", "design": {"base": "Ta", "second": "Hf", "second_percent": 6, "third": "La", "third_percent": 7, "fourth": null, "fourth_percent": 0}, "nominal_atomic_percent": {"Hf": 1.76, "La": 2.06, "O": 70.59, "Ta": 25.59}, "method": "One cell of this glass, which learned potentials quenched from the melt and DFT then relaxed. One cell's values scatter about the glass's. Springs kept the hot anions from pairing. So fast a quench leaves more disorder than a real glass has, and the composition may really crystallise or unmix. VASP then calculated the cells in r²SCAN+rVV10 at one k-point, without spin. A learned potential proposes how the ions follow a strain or a field, and directions in which it slides are pinned. That can leave one cell's modulus a fifth too high. The moduli are Voigt's averages, an upper bound. Neighbours are counted within 1.32 times the cation's usual distance to its three nearest anions, and their means are over the cations. The mean bond length averages each kind of bond's median. The formation energy is from the elements' crystals and molecules, with no correction. The electrons' responses are plain r²SCAN's. The spectrum is of independent electrons on a finer mesh, with the empty bands raised by HSE06's shift. Tauc's line is fitted where α is 30,000 to 200,000 per cm, and no gap is given where it ends well below the cells' lowest transitions. The index is at 633 nm, from ε∞ in a finite field, with that spectrum's dispersion.", "check_against_measurements": {"summary": "Against measurements on dense films and bulk glasses of oxides and oxynitrides, this method's mean error, and its root-mean-square error in a change, were: density 1% low and 5% (45 cases); Young's modulus 18% low and 21% (29 cases); index 1% high and 3% (34 cases); dielectric constant κ 3% low and 37% (76 cases); Tauc gap 13% low and 23% (31 cases, and 1 with no value). Over amorphous materials of all sorts, they were 1% high and 2% for 50 bond lengths, and 1% high and 13% for 53 coordination numbers. No formation energy or thermal conductivity was compared.", "properties": {"density": {"bar": "met", "least_change_taken_as_resolved": "12%"}, "Young's modulus": {"bar": "missed, with an error in a change of 21% (23% among films), against a bar of 11% and 64% for predicting no change", "least_change_taken_as_resolved": "26%"}, "refractive index": {"bar": "missed, with an error in a change of 4.1% among films, against a bar of 3.5% and 19% for predicting no change", "least_change_taken_as_resolved": "7%"}, "dielectric constant κ": {"bar": "missed, with an error in a change of 37% (45% among films), against a bar of 15% and 90% for predicting no change", "least_change_taken_as_resolved": "57%"}, "Tauc gap": {"bar": "missed, with an error in a change of 23%, against a bar of 9% and 39% for predicting no change", "least_change_taken_as_resolved": "26%"}, "mean bond length": {"bar": "missed, with an error in a change of 2.7% among films, against a bar of 2% and 22% for predicting no change", "least_change_taken_as_resolved": "4%"}, "mean coordination number": {"bar": "missed, with an error in a change of 13% (15% among films), against a bar of 10% and 69% for predicting no change", "least_change_taken_as_resolved": "17%"}}}, "atoms_in_the_cell": {"Hf": 2, "La": 2, "O": 72, "Ta": 26}, "density_g_per_cm3": 7.544, "youngs_modulus_gpa": 75.715, "mean_coordination": 5.7, "mean_bond_length_angstrom": 2.013, "formation_energy_ev_per_atom": -3.123, "bulk_modulus_gpa": 38.398, "shear_modulus_gpa": 32.32, "failures": [], "structure_from_the_learned_potential": {"cubic_cell_side_angstrom": 11.437, "positions_angstrom": {"Hf": [[4.448, 7.025, 0.486], [5.406, 0.776, 4.12]], "La": [[10.449, 4.344, 3.311], [10.529, 4.531, 9.829]], "O": [[6.712, 1.128, 7.797], [5.334, 8.878, 7.112], [4.09, 3.503, 0.347], [8.862, 2.554, 8.987], [4.018, 5.971, 10.22], [6.974, 2.981, 0.313], [8.464, 5.372, 10.47], [10.777, 0.976, 9.874], [2.347, 1.959, 6.551], [7.295, 10.043, 9.353], [9.281, 11.234, 8.153], [2.336, 1.025, 9.033], [9.443, 7.917, 5.676], [6.368, 6.269, 8.972], [8.576, 4.893, 4.955], [3.41, 1.16, 11.422], [5.434, 1.414, 2.129], [1.368, 10.6, 11.074], [8.549, 4.59, 7.606], [2.048, 10.173, 6.326], [9.667, 1.998, 3.501], [7.046, 2.099, 4.315], [7.346, 11.099, 4.046], [9.714, 4.116, 0.812], [9.95, 9.878, 10.644], [3.87, 5.881, 2.02], [10.978, 9.185, 8.041], [6.075, 0.669, 10.847], [5.232, 3.967, 3.398], [6.464, 3.649, 6.237], [8.932, 1.924, 6.403], [4.811, 10.801, 9.013], [6.623, 8.572, 4.597], [4.904, 10.484, 3.196], [1.471, 0.835, 4.068], [6.173, 3.729, 9.04], [5.203, 11.359, 5.98], [0.07, 6.34, 10.896], [6.03, 5.863, 4.629], [8.511, 9.02, 2.974], [2.526, 7.633, 0.59], [4.533, 6.055, 7.139], [9.692, 10.803, 4.908], [7.333, 6.817, 6.57], [8.633, 7.761, 8.986], [0.74, 1.589, 0.738], [9.979, 11.128, 1.336], [0.047, 2.849, 8.205], [7.09, 10.085, 1.031], [0.567, 5.87, 2.248], [11.312, 0.642, 6.665], [3.813, 1.859, 4.403], [4.192, 10.086, 11.324], [2.845, 4.608, 4.551], [5.451, 8.037, 2.016], [1.515, 7.083, 8.302], [10.871, 5.619, 5.421], [6.497, 5.923, 0.432], [1.189, 7.69, 5.94], [2.078, 3.246, 2.163], [8.505, 7.921, 0.295], [10.601, 6.087, 7.832], [10.981, 8.523, 1.506], [2.437, 9.55, 8.897], [0.536, 3.22, 4.602], [4.095, 7.285, 4.764], [3.719, 3.549, 8.654], [7.694, 9.948, 6.703], [7.841, 4.487, 2.661], [5.87, 8.184, 10.762], [1.743, 4.519, 7.256], [1.548, 3.491, 10.266]], "Ta": [[1.491, 0.44, 5.843], [2.047, 2.84, 8.26], [9.294, 9.299, 1.263], [8.733, 1.047, 4.667], [2.214, 2.844, 3.993], [4.815, 5.166, 8.776], [3.005, 10.924, 10.009], [7.876, 4.514, 0.771], [6.035, 10.19, 10.806], [9.293, 9.544, 8.955], [9.072, 5.98, 6.454], [6.322, 9.391, 2.829], [7.437, 6.983, 10.311], [11.265, 0.158, 11.429], [4.221, 5.626, 3.79], [1.304, 8.77, 7.544], [7.315, 2.971, 7.808], [5.325, 2.02, 0.466], [8.469, 9.345, 5.086], [6.038, 10.757, 7.488], [5.557, 7.352, 6.077], [0.754, 7.112, 0.941], [2.326, 2.703, 0.333], [0.743, 6.006, 6.755], [10.113, 1.477, 8.031], [6.851, 4.093, 4.375]]}}, "structure_relaxed_by_dft": {"cubic_cell_side_angstrom": 11.263, "positions_angstrom": {"Hf": [[4.412, 6.769, 0.493], [5.209, 0.606, 4.077]], "La": [[10.822, 3.766, 3.09], [10.47, 4.657, 9.16]], "O": [[6.673, 1.157, 7.829], [5.328, 8.718, 7.194], [3.964, 3.838, 0.544], [8.958, 2.577, 8.847], [3.97, 5.937, 9.936], [6.858, 2.817, 0.226], [8.367, 5.237, 10.362], [10.78, 0.952, 9.728], [2.692, 2.562, 6.403], [7.165, 9.874, 9.275], [9.101, 11.106, 8.164], [2.361, 1.088, 8.875], [9.451, 7.696, 5.334], [6.273, 6.367, 8.611], [8.397, 4.648, 4.618], [3.137, 1.535, 0.165], [5.097, 1.694, 2.313], [1.382, 10.697, 11.226], [8.689, 4.551, 7.367], [2.27, 10.183, 6.116], [9.42, 1.918, 3.338], [6.753, 2.041, 4.38], [7.145, 10.902, 3.954], [9.34, 4.337, 1.432], [9.906, 9.643, 10.55], [3.659, 5.958, 2.277], [10.822, 9.044, 7.82], [5.679, 0.673, 10.897], [4.453, 3.778, 4.27], [6.43, 3.701, 6.318], [8.878, 1.862, 6.295], [4.689, 10.648, 8.922], [6.512, 8.442, 4.59], [4.786, 10.252, 3.026], [0.722, 10.748, 3.756], [6.293, 3.84, 9.028], [5.215, 11.2, 5.976], [0.093, 6.603, 10.209], [5.821, 5.835, 4.438], [8.404, 8.829, 2.929], [2.496, 7.483, 0.387], [4.486, 5.799, 6.796], [9.485, 10.675, 4.857], [7.397, 6.652, 6.306], [8.594, 7.581, 8.852], [0.475, 2.009, 0.971], [9.858, 10.887, 1.411], [0.173, 2.793, 7.922], [6.972, 9.947, 1.037], [0.991, 4.986, 1.141], [0.087, 0.449, 6.585], [3.19, 1.106, 4.328], [4.008, 9.905, 11.218], [2.244, 5.044, 4.864], [5.46, 7.775, 1.979], [2.087, 7.212, 7.582], [10.87, 5.242, 5.063], [6.274, 5.76, 0.311], [0.882, 7.803, 5.559], [2.158, 3.275, 2.631], [8.318, 7.778, 0.292], [10.656, 6.187, 7.316], [10.866, 7.974, 1.527], [2.106, 9.564, 8.855], [0.836, 2.273, 4.632], [3.994, 7.476, 4.87], [3.872, 3.432, 8.726], [7.67, 9.705, 6.681], [6.744, 4.213, 2.511], [5.729, 8.023, 10.631], [1.658, 4.743, 7.604], [1.491, 3.558, 10.126]], "Ta": [[1.387, 0.327, 5.11], [2.148, 2.892, 8.192], [9.325, 9.023, 1.239], [8.489, 1.037, 4.581], [2.636, 2.976, 4.479], [4.809, 5.09, 8.547], [2.866, 10.826, 9.92], [7.593, 4.396, 0.816], [5.849, 10.035, 10.706], [9.256, 9.368, 8.829], [9.164, 5.807, 6.033], [6.271, 9.185, 2.748], [7.332, 6.845, 10.1], [11.109, 0.412, 0.185], [3.904, 5.807, 4.063], [1.35, 8.861, 7.122], [7.369, 2.946, 7.823], [5.025, 2.163, 0.579], [8.378, 9.145, 5.012], [6.031, 10.599, 7.523], [5.621, 7.267, 6.112], [0.815, 6.775, 0.571], [2.128, 3.19, 0.598], [1.058, 6.013, 6.306], [10.178, 1.341, 7.81], [6.597, 4.042, 4.418]]}}, "run_times": ["melt and quench on the learned potential PET-MAD-S 1.6 (with VASP's single points, to correct its pressure), 6 runs (99 to 102 atoms): 7,665 to 12,582 s each on 4 vCPUs (AMD EPYC).", "r²SCAN+rVV10 relaxation in VASP, 6 runs (99 to 102 atoms): 1,009 to 4,474 s each on 16 vCPUs (AMD EPYC, Intel Xeon).", "r²SCAN response to a field in VASP, 4 runs (99 to 102 atoms): 2,483 to 4,893 s each on 16 vCPUs (AMD EPYC).", "r²SCAN+rVV10 force constants in VASP, 4 runs (99 to 102 atoms): 597 to 1,165 s each on 16 vCPUs (AMD EPYC).", "r²SCAN+rVV10 elastic constants in VASP, 6 runs (99 to 102 atoms): 964 to 1,824 s each on 16 vCPUs (AMD EPYC, Intel Xeon).", "HSE06 levels in VASP, 4 runs (99 to 102 atoms): 423 to 614 s each on 16 vCPUs (AMD EPYC).", "r²SCAN optical spectrum in VASP, 4 runs (99 to 102 atoms): 723 to 1,559 s each on 16 vCPUs (AMD EPYC)."]}